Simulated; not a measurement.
{"title": "Selective deposition: HfCl₄ [hafnium tetrachloride] on a layer of the inhibitor pyrrole on bare W(110)", "layer": {"each_molecule_binds_by": "pyrrole → C₄H₄N* + ½ H₂", "molecules_in_the_full_cell": 7, "molecules_per_nm2": 4.7, "note": "The layer is taken as given here, whether or not it would form and last at a process's temperature."}, "notation": "A star marks what is bound to the surface, and an inhibitor's group is written as its formula in square brackets.", "series": [{"series": "Selective deposition: HfCl₄ [hafnium tetrachloride] on a layer of pyrrole on each surface", "what_changes": "the surface"}, {"series": "Selective deposition: each precursor on a layer of pyrrole on bare W(110)", "what_changes": "the precursor"}, {"series": "Selective deposition: HfCl₄ [hafnium tetrachloride] on a layer of each inhibitor on bare W(110)", "what_changes": "the inhibitor"}], "method": {"slab": "The slab was cut from the bulk crystal, with 4 atomic layers. The lowest 2 are held at the bulk's places. Its pattern was then repeated in a wider cell. Learned potentials proposed the layer's packing. For this record DFT relaxed all but the 42 held atoms of the slab's 147 (W₈₄C₂₈H₂₈N₇), in a periodic cell of 12.94 by 12.94 Å at 118° (1.48 nm²) that is 27.5 Å high. Those atoms and that height are the full layer's.", "dft": "Plane-wave PAW DFT, with a cutoff of 510 eV (around which the plane waves fade out), a 2×2 mesh of k-points shifted from Γ by 0.5 and 0.5 of a step, Gaussian smearing of 0.2 eV and a dipole correction. Each gas is one molecule in a box, at the same cutoff. Structures were converged on r²SCAN+rVV10's own forces, to 0.05 eV/Å, or at worst 0.1, unless a doubt says otherwise, by our optimiser, in which a learned potential only chooses the next point. Each energy is then a single point with a search for lower electronic states, magnetic ones included. The values in optB88-vdW and rev-vdW-DF2 are such single points on r²SCAN+rVV10's structures, and not those methods' own minima or saddles.", "search": "The structures were proposed by the potential PET-MAD (PET-MAD-S 1.6, learned from r²SCAN without spin), with D3(BJ) added. For binding, the whole precursor was dropped on the layer from up to 32 starts, and the lowest were briefly annealed with the layer. A reaction's own start counts as bound too, unless the potential's way in to it has a hump that would hinder it. A lower start behind such a hump is noted, or listed as a reaction if it binds by over 1.8 eV. Each search's energies count from the lowest, in DFT, of a few forms of the layer alone, among them any lower one that it had itself made. These reactions were searched, unless a note says otherwise: the sort that is fastest on the clean face and up to two others, at the roomiest places that the layer leaves, and the likeliest of a few sorts of attack on the inhibitor. For each, the precursor was lowered into the layer from up to 32 starts, held with its bonds half made, and annealed. The lowest structures were climbed to saddles, or scanned along those bonds. Where the top was low, the precursor was also drawn back out by stages, to look for a higher point on its way in. DFT then converged the best path's top and its products, but didn't follow the path between them. A saddle has a negative curvature in DFT along the reacting bonds, and may have soft unstable motions besides. Where none was reached, the top is a structure that springs held, without the springs' energy, which can lie above or below the true saddle. Where the way in has a top too, the values are for the one whose free energy at 500 K is estimated to be higher, and each rate takes whichever is higher by its own method and temperature. A second learned potential also annealed some of the best structures, and its structure is used where DFT found that clearly lower. A lower pose or path, or another reaction altogether, may exist.", "warnings": "The optimiser's points go through the program's interface for dynamics, which can warn of a trajectory's energy whenever the search jumps to an unrelated structure. A real change of electronic state at a given structure shows against its single point, and is then listed as a doubt.", "states": "All of these are r²SCAN+rVV10's, unless a key names another method. An atom's number is its place in the cell, and a bonded neighbour is any atom within about 1.3 times the sum of the covalent radii, which at a saddle can be a mere contact. Energies count from the surface before the step, with any arriving gas far away. The dipole is the whole cell's, and is positive where its positive end is on top. The room above a site is the mean distance to the inhibitors' nearest heavy atom from points 1.5, 3 and 4.5 Å above it, each counted up to 6 Å. Positions are those of the precursor and the atoms that hold it, with the vacuum along +z.", "rates": "Rates are by transition-state theory, from each named method's energies on r²SCAN+rVV10's structures, with a value for each temperature. The spread is the range of the methods' logarithms. rev-vdW-DF2 and optB88-vdW are close kin, so their agreement shows little. Gases are ideal, with their translation, rigid rotation, symmetry number and spin. Vibrations from the clean face are r²SCAN+rVV10's harmonic ones for the same sort of state without the inhibitor, so they leave out any entropy that crowding takes. Estimated vibrations come from a rule of ours, which turns a gas's rigid motions into soft vibrations and is fitted to calculated ones, so their prefactors are only typical ones. On 919 calculated states, most of them outside that fit, it misses the free energy's thermal part by 12% on average (about 13-fold in a rate at 280 °C), and by far more with bulky ligands, so it's shifted to match a like calculated state where there is one. Every site is taken to cover 0.2 nm², to match the calculated one, to ignore its neighbours and to trap each molecule that strikes it while it's empty. Desorption follows from that by detailed balance. “At once” marks a constant over kT/h, about 10¹³ s⁻¹, where this theory fails and no spread is given. A reaction's rate is how fast an unreacted site is converted for good, if that were its only reaction. A product can fall back until its by-product leaves, or until a further step uses it up, which is assumed to take a second. Only the time that a site spends unreacted is counted, so a rate can exceed that step's. The rate includes the wait for a molecule, so it can't exceed the collisions, and methods that all reach that limit may still differ on the barrier. Tunnelling, other conformers and a weakly bound molecule's free gliding are left out, so the spread isn't the whole error. These are single steps on an ideal face, and not rates of growth."}, "known_errors": ["This method's transition states missed our check against measurements: r²SCAN+rVV10 put 18 of 19, mostly of small molecules on silicon and metals, lower against the gas than experiments do, and was off by 0.38 eV on average (76% of their mean size, or 3.7 decades in a rate at 250 °C), and rev-vdW-DF2 by 0.30 eV (59%). A second check judged r²SCAN+rVV10's mean errors by pass marks that we fixed beforehand. Its measurements are mostly of small molecules, and its desorptions mostly of weakly bound ones, near 200 K. The 55 free-energy barriers to desorption from metals were 22% off, mostly too high, which passes, but is no better than guessing one value for all (rev-vdW-DF2 was 30% off, mostly too low, and misses). Without Au and Ag r²SCAN+rVV10's error is 32%, which would miss. The 31 on bare oxides and graphite were 18% off, which passes (rev-vdW-DF2 was 29% off, and misses). The 20 prefactors of desorption were 1.5 decades off, mostly too high, which only just passes, but is no better than guessing one value for all. The 16 free-energy barriers to a first reaction on metals were 26% off, mostly too low, which misses (rev-vdW-DF2 was 26% off, mostly too low, and misses). The 14 free-energy barriers to a layer's decomposition on metals were 51% off, mostly too high, which misses, and is no better than guessing one value for all (rev-vdW-DF2 was 50% off, and misses). The worst was four times too high, in a perfect layer that left its fragments no free site, and 3 more layers gave no value. The 10 chances that a precursor reacts at a collision were 4.2 decades off, too high in 8, which misses, and is no better than guessing one value for all (rev-vdW-DF2 was 4.0 decades off, too high in 8, and misses). About half of those references are our estimates from the dose that saturates a face, whereas the calculation is for its best site. The 12 chances that H₂ or CH₄ reacts at a collision with a metal were 1.6 decades off, too high in 12, which passes (rev-vdW-DF2 was 1.0 decades off, too high in 10, and passes). The 43 full layers' densities were 27% off, which misses. On metals the outcome was right for 42 of 43 molecules that react on heating, and 18 of 27 that leave whole, which misses. Another 5 of its slowest cases hadn't ended. No rate was checked for a precursor of Mo, Ru or Hf, on a native oxide, or for any precursor on a layer.", "The layer is one packing in a small periodic cell, on an ideal slab, and a missing molecule repeats in every cell. A real layer has a range of gaps, and boundaries and dirt, and can spread aside to make room. A co-reactant can also change it, as by hydrolysing a silane's remaining ligands. So these numbers don't say whether a real film grows. No barrier in a layer has been checked against a measurement.", "Forty cases on layers were searched again, from another seed and with twice the effort. In r²SCAN+rVV10, 76 bound states moved by 0.06 eV on average (5% of the binding), and three were lower by 0.2 to 0.9 eV. 126 reactions' tops moved by 0.15 eV (13% of their mean distance from the gas's level): 12 were lower by 0.2 to 1.3 eV, and 14 higher by 0.2 to 1.0. So the fastest rate at 250 °C moved over a hundredfold on 17 of 75 faces. Both searches share their potentials and their rules for sites, and can miss the same path.", "Outside the rates, energies are electronic ones, extrapolated to no smearing, with no zero-point, thermal or entropy terms and no spin–orbit coupling. They hold for this slab and coverage, and the slab's size wasn't varied for this case.", "These are calculated steps on ideal slabs, and no forecast of whether or where a film grows, even where the methods agree. A rule that we built on such steps called 22 of 50 published cases of selective deposition rightly (44%), where always saying “no selectivity” gets 25."], "on_the_full_layer": {"the_layer_alone": {"room_above_the_roomiest_site_Å": 2.2, "work_function_eV": 3.49, "dipole_e_Å": 1.27}, "binding": {"value": {"quantity": "adsorption energy of the whole precursor, which is negative where it binds", "eV": {"r²SCAN+rVV10": -0.65, "optB88-vdW": -0.76, "rev-vdW-DF2": -0.55}, "agreement": "The slab's 3 methods with dispersion agree on the sign, and span 0.21 eV, or 32% of r²SCAN+rVV10's value."}, "held_by": "no bond or hydrogen bond, going by distances", "shortest_distances_Å": {"its Cl to an inhibitor's H": 2.72}, "height_of_its_Hf_above_the_undisturbed_layer's_highest_heavy_atom_Å": 1.2, "bader_charge_of_the_bound_molecule_e": -0.02}, "reactions": [{"sort": "scission of its Hf–Cl bond", "equation": "HfCl₄ → HfCl₃* + Cl*", "outcome": "DFT converged a saddle, which in the learned potential leads from the whole precursor to the products. On the way in between the inhibitors, the potential found no hump that lay above both its own top of the reaction and a level 1.1 eV under the gas.", "values": [{"quantity": "energy of the saddle, from the layer and the gas apart", "eV": {"r²SCAN+rVV10": 0.62, "optB88-vdW": 0.68, "rev-vdW-DF2": 0.82}, "agreement": "The slab's 3 methods with dispersion agree on the sign, and span 0.20 eV, or 32% of r²SCAN+rVV10's value."}, {"quantity": "barrier, from the bound precursor to the saddle", "eV": {"r²SCAN+rVV10": 1.27, "optB88-vdW": 1.44, "rev-vdW-DF2": 1.37}, "agreement": "The slab's 3 methods with dispersion span 0.17 eV, or 13% of r²SCAN+rVV10's value."}, {"quantity": "that top less the same reaction's on the clean face, each from its own reactants apart, in its own cell and at its own best site, which needn't be the same one", "eV": {"r²SCAN+rVV10": 3.65, "optB88-vdW": 3.13, "rev-vdW-DF2": 3.44}, "agreement": "The slab's 3 methods with dispersion agree on the sign, and span 0.52 eV, or 14% of r²SCAN+rVV10's value."}, {"quantity": "reaction energy with all the products on the surface, from the layer and the gas apart", "eV": {"r²SCAN+rVV10": 0.29, "optB88-vdW": 0.32, "rev-vdW-DF2": 0.46}, "agreement": "The slab's 3 methods with dispersion agree on the sign, and span 0.17 eV, or 59% of r²SCAN+rVV10's value."}], "states": [{"state": "the reaction's top", "energy_eV": 0.62, "lengths_Å": {"Hf148–Cl152": 3.11, "Cl152–W66": 2.46}, "height_of_its_Hf_above_the_undisturbed_layer's_highest_heavy_atom_Å": -0.8, "bonded_neighbours_Å": {"W66": "Cl152 2.46, 10 W at 2.63 to 3.15", "Hf148": "C103 2.28, C107 2.54, C114 2.71, Cl149 2.37, Cl151 2.39, Cl150 2.39, Cl152 3.11", "Cl152": "W66 2.46, W82 2.78, Hf148 3.11"}, "bader_charges_e": {"W66": 0.22, "Hf148": 2.35, "Cl152": -0.66}, "work_function_eV": 4.24, "dipole_e_Å": 0.66}, {"state": "the products on the surface", "energy_eV": 0.29, "lengths_Å": {"Hf148–Cl152": 4.62, "Cl152–W66": 2.51}, "height_of_its_Hf_above_the_undisturbed_layer's_highest_heavy_atom_Å": -0.6, "bonded_neighbours_Å": {"W66": "Cl152 2.51, 10 W at 2.63 to 3.13", "Hf148": "C103 2.25, C107 2.36, Cl151 2.32, Cl149 2.33, Cl150 2.37, N106 2.81", "Cl152": "W66 2.51, W82 2.54, W65 2.54"}, "bader_charges_e": {"W66": 0.17, "Hf148": 2.31, "Cl152": -0.64}, "work_function_eV": 3.91, "dipole_e_Å": 0.93}]}, {"sort": "an attack at the inhibitor's own N–H", "equation": "[C₄H₃N]H* + HfCl₄ → [C₄H₃N]HfCl₃* + HCl", "outcome": "DFT converged a saddle, which in the learned potential leads from the whole precursor to the products. On the way in between the inhibitors, the potential found no hump that lay above both its own top of the reaction and a level 1.1 eV under the gas.", "values": [{"quantity": "energy of the saddle, from the layer and the gas apart", "eV": {"r²SCAN+rVV10": 0.36, "optB88-vdW": 0.7, "rev-vdW-DF2": 0.66}, "agreement": "The slab's 3 methods with dispersion agree on the sign, and span 0.34 eV, or 94% of r²SCAN+rVV10's value."}, {"quantity": "barrier, from the bound precursor to the saddle", "eV": {"r²SCAN+rVV10": 1.0, "optB88-vdW": 1.46, "rev-vdW-DF2": 1.22}, "agreement": "The slab's 3 methods with dispersion span 0.46 eV, or 46% of r²SCAN+rVV10's value."}, {"quantity": "reaction energy with its last product in the gas, from the layer and the gas apart", "eV": {"r²SCAN+rVV10": 0.52, "optB88-vdW": 0.63, "rev-vdW-DF2": 0.71}, "agreement": "The slab's 3 methods with dispersion agree on the sign, and span 0.19 eV, or 37% of r²SCAN+rVV10's value."}], "states": [{"state": "the reaction's top", "energy_eV": 0.36, "lengths_Å": {"H93–Cl149": 2.16, "Hf148–N88": 2.25, "N88–H93": 1.36, "Hf148–Cl149": 2.49}, "height_of_its_Hf_above_the_undisturbed_layer's_highest_heavy_atom_Å": -0.7, "bonded_neighbours_Å": {"N88": "C87 1.43, C89 1.52, W76 2.18, Hf148 2.25", "H93": "W76 1.83", "Hf148": "N88 2.25, Cl151 2.35, Cl150 2.36, Cl152 2.36, Cl149 2.49, C89 2.54", "Cl149": "Hf148 2.49, W77 2.56"}, "bader_charges_e": {"N88": -1.18, "H93": 0.12, "Hf148": 2.41, "Cl149": -0.66}, "work_function_eV": 4.32, "dipole_e_Å": 0.59}, {"state": "the surface without what leaves", "energy_eV": 0.52, "lengths_Å": {"Hf148–N88": 2.11}, "height_of_its_Hf_above_the_undisturbed_layer's_highest_heavy_atom_Å": -0.8, "bonded_neighbours_Å": {"N88": "C87 1.44, C89 1.53, W76 2.08, Hf148 2.11", "Hf148": "N88 2.11, C89 2.32, Cl152 2.33, Cl150 2.34, Cl151 2.36"}, "bader_charges_e": {"N88": -1.23, "Hf148": 2.39}, "work_function_eV": 4.07, "dipole_e_Å": 0.79}], "positions_Å": {"the reaction's top": "W76 10.23 1.57 12.62; W77 10.09 4.33 12.69; C87 10.33 0.13 14.62; N88 10.65 1.52 14.76; C89 12.10 1.65 14.36; H93 9.86 2.46 14.17; Hf148 11.39 2.50 16.64; Cl149 10.35 4.27 15.24; Cl150 10.89 0.46 17.72; Cl151 13.61 2.87 17.30; Cl152 10.55 3.86 18.38"}, "notes_on_the_results": {"doubts": ["In the learned potential its products didn't keep the equation's bonds while they lay together on the surface, so only their energy apart is given."]}}], "rates": {"celsius": [150, 250, 350], "gas_pressure_Pa": 10, "log10_collisions_with_a_site_per_second": [4.2, 4.1, 4.1], "the_whole_molecule": {"vibrations": "estimated", "entropy_of_adsorption_J_per_mol_K_at_250_C_and_1_bar": -164, "desorption": {"log10_prefactor_per_second_at_250_C": 16.5, "arrhenius_activation_energy_eV_at_250_C": {"r²SCAN+rVV10": 0.53, "rev-vdW-DF2": 0.44, "optB88-vdW": 0.64}, "log10_rate_constant_per_second": {"r²SCAN+rVV10": [10.1, 11.3, 12.2], "rev-vdW-DF2": [11.2, 12.2, 12.9], "optB88-vdW": [8.8, 10.3, 11.3], "spread": [2.4, 1.9, 1.6]}}, "log10_share_of_sites_taken_if_it_did_not_react": {"r²SCAN+rVV10": [-5.9, -7.2, -8.1], "rev-vdW-DF2": [-7.0, -8.1, -8.8], "optB88-vdW": [-4.6, -6.2, -7.2], "spread": [2.4, 1.9, 1.6]}}, "reactions": [{"equation": "HfCl₄ → HfCl₃* + Cl*", "note": "By r²SCAN+rVV10 at 150 °C its product mostly falls back, so its rate rests on the assumed further step, and would be higher if that is quicker.", "vibrations": "from the clean face and estimated", "over_its_transition_state_from_the_bound_molecule": {"log10_prefactor_per_second_at_250_C": 11.3, "log10_rate_constant_per_second": {"r²SCAN+rVV10": [-3.8, -0.9, 1.1], "rev-vdW-DF2": [-5.0, -1.9, 0.2], "optB88-vdW": [-5.8, -2.5, -0.3], "spread": [2.0, 1.6, 1.4]}}, "log10_rate_per_site_per_second_if_it_were_the_only_reaction": {"r²SCAN+rVV10": [-18.4, -17.5, -16.9], "rev-vdW-DF2": [-20.4, -19.2, -18.3], "optB88-vdW": [-18.7, -17.8, -17.2], "spread": [2.0, 1.7, 1.4]}}, {"equation": "[C₄H₃N]H* + HfCl₄ → [C₄H₃N]HfCl₃* + HCl, where the inhibitor's group is in square brackets", "vibrations": "estimated", "over_its_transition_state_from_the_bound_molecule": {"log10_prefactor_per_second_at_250_C": 11.3, "arrhenius_activation_energy_eV_at_250_C": {"r²SCAN+rVV10": 0.94, "rev-vdW-DF2": 1.16, "optB88-vdW": 1.4}, "log10_rate_constant_per_second": {"r²SCAN+rVV10": [0.1, 2.2, 3.7], "rev-vdW-DF2": [-2.5, 0.1, 1.9], "optB88-vdW": [-5.3, -2.2, 0.0], "spread": [5.4, 4.4, 3.7]}}, "log10_chance_that_a_colliding_molecule_reacts_before_it_leaves": {"r²SCAN+rVV10": [-10.0, -9.1, -8.5], "rev-vdW-DF2": [-13.7, -12.1, -11.0], "optB88-vdW": [-14.1, -12.5, -11.3], "spread": [4.1, 3.4, 2.8]}, "log10_rate_per_site_per_second_if_it_were_the_only_reaction": {"r²SCAN+rVV10": [-5.9, -5.0, -4.4], "rev-vdW-DF2": [-9.6, -8.0, -6.9], "optB88-vdW": [-10.0, -8.3, -7.2], "spread": [4.1, 3.3, 2.8]}}]}}, "on_the_layer_with_one_molecule_missing": {"the_layer_alone": {"room_above_the_roomiest_site_Å": 3.2, "work_function_eV": 3.36, "dipole_e_Å": 1.38}, "binding": {"doubts": ["Some of these results are doubtful; see the notes after them."], "value": {"quantity": "adsorption energy of the whole precursor, which is negative where it binds", "eV": {"r²SCAN+rVV10": -1.4, "optB88-vdW": -1.24, "rev-vdW-DF2": -1.12}, "agreement": "The slab's 3 methods with dispersion agree on the sign, and span 0.28 eV, or 20% of r²SCAN+rVV10's value."}, "held_by": "bonding of its Hf to an inhibitor's C and bonding of its Cl to the face's W", "shortest_distances_Å": {"its Hf to an inhibitor's C": 2.26, "its Cl to the face's W": 2.73}, "height_of_its_Hf_above_the_undisturbed_layer's_highest_heavy_atom_Å": -0.4, "bader_charge_of_the_bound_molecule_e": -0.26, "notes_on_the_results": {"doubts": ["The search took the layer to a lower form. Relaxed alone in r²SCAN+rVV10, it lies 0.15 eV lower for the bound precursor, and that energy counts from it. No barrier to the layer's change was calculated."]}}, "reactions": [{"sort": "scission of its Hf–Cl bond", "equation": "HfCl₄ → HfCl₃* + Cl*", "outcome": "Its products didn't keep their bonds as DFT relaxed them."}], "not_searched": ["No further reaction was searched, since in the learned potential the precursor reacts freely with the face itself."], "rates": {"celsius": [150, 250, 350], "gas_pressure_Pa": 10, "log10_collisions_with_a_site_per_second": [4.2, 4.1, 4.1], "the_whole_molecule": {"vibrations": "estimated", "entropy_of_adsorption_J_per_mol_K_at_250_C_and_1_bar": -200, "desorption": {"log10_prefactor_per_second_at_250_C": 18.3, "arrhenius_activation_energy_eV_at_250_C": {"r²SCAN+rVV10": 1.34, "rev-vdW-DF2": 1.06, "optB88-vdW": 1.18}, "log10_rate_constant_per_second": {"r²SCAN+rVV10": [2.4, 5.4, 7.5], "rev-vdW-DF2": [5.6, 8.1, 9.7], "optB88-vdW": [4.2, 6.9, 8.8], "spread": [3.2, 2.7, 2.2]}}, "log10_share_of_sites_taken_if_it_did_not_react": {"r²SCAN+rVV10": [0.0, -1.3, -3.4], "rev-vdW-DF2": [-1.5, -4.0, -5.6], "optB88-vdW": [-0.3, -2.8, -4.7], "spread": [1.5, 2.7, 2.2]}}}, "notes_on_the_results": {"doubts": ["No reaction with lasting products was found, which doesn't show that there is none."]}}, "run_times": ["annealing of the layer with the learned potential PET-MAD and D3(BJ), 2 runs (138 to 147 atoms): 325 to 348 s each on 16 vCPUs (AMD EPYC).", "search for the precursor's poses on the layer with the learned potential PET-MAD and D3(BJ), 2 runs (143 to 152 atoms): 513 to 1,107 s each on 16 vCPUs (AMD EPYC).", "search for the precursor's reaction in the layer with the learned potential PET-MAD and D3(BJ), 3 runs (143 to 152 atoms): 2,251 to 3,590 s each on 16 vCPUs (AMD EPYC, Intel Xeon).", "r²SCAN+rVV10 relaxation of a molecule in the DFT code, with the learned potential PET-MAD choosing the steps, 2 runs (2 to 5 atoms): 12 to 25 s each on 8 vCPUs (AMD EPYC).", "r²SCAN+rVV10 single point of a molecule in the DFT code, with a search for lower electronic states, 2 runs (2 to 5 atoms): 12 to 30 s each on 8 vCPUs (AMD EPYC).", "r²SCAN+rVV10 relaxation, with the learned potential PET-MAD choosing the steps, 14 runs (138 to 152 atoms): 55 to 755 s each on 16 vCPUs (AMD EPYC, Intel Xeon).", "anneals by molecular dynamics, and relaxations with a learned potential, and not DFT, 7 runs (143 to 152 atoms): 122 to 184 s each on one shared H100.", "r²SCAN+rVV10 single point, with a search for lower electronic states, 11 runs (138 to 152 atoms): 802 to 3,651 s each on 16 vCPUs (AMD EPYC, Intel Xeon).", "r²SCAN+rVV10 search for a saddle in the DFT code, with the learned potential PET-MAD choosing the steps, 6 runs (143 to 152 atoms): 277 to 3,155 s each on 16 vCPUs (AMD EPYC, Intel Xeon).", "rev-vdW-DF2 single point, with a search for lower electronic states, 11 runs (138 to 152 atoms): 396 to 1,502 s each on 16 vCPUs (AMD EPYC, Intel Xeon).", "optB88-vdW single point, with a search for lower electronic states, 11 runs (138 to 152 atoms): 410 to 1,712 s each on 16 vCPUs (AMD EPYC, Intel Xeon).", "rev-vdW-DF2 single point of a molecule in the DFT code, with a search for lower electronic states, 2 runs (2 to 5 atoms): 10 to 24 s each on 8 vCPUs (AMD EPYC).", "optB88-vdW single point of a molecule in the DFT code, with a search for lower electronic states, 2 runs (2 to 5 atoms): 10 to 24 s each on 8 vCPUs (AMD EPYC)."]}